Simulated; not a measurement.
{"formula": "Cu3Pd3Se8", "space_group": "R-3m", "property": "Bader charges", "method": {"name": "r²SCAN, with Bader's analysis of the density", "program": "our DFT code", "known_error": "In our tests on over 100 crystals, our DFT code's and VASP's mean charges of an element differed by 0.01 e in the median, and by about 0.3 e at most, in perchlorates, where our DFT code's match a calculation with all the electrons."}, "notes": ["Sites are numbered by element in the order of the structure's list, and are given only where an element's atoms differ by 0.05 e or more.", "A Bader charge is not an oxidation state: in a salt it's usually smaller, and in an alloy it also counts how the atoms share the space.", "Our own script averages the atoms' charges, and gives any maximum of the density on a bond between two like atoms of a non-metal or metalloid to those atoms.", "Electrons between the atoms, as in an electride, count as an atom's unless the density has a maximum there."], "values": {"mean_charges_e": {"Cu": 0.5, "Pd": 0.34, "Se": -0.31}, "charges_of_unlike_sites_e": {"Cu1": 0.58, "Cu2": 0.46, "Se1": -0.25, "Se2": -0.33}, "mean_basin_volumes_Å3": {"Cu": 14.0, "Pd": 15.6, "Se": 24.1}}, "structure": {"cell": {"a": 7.404, "c": 17.799}, "sites": [["Cu", "3a", 0, 0, 0], ["Cu", "6c", 0, 0, 0.3813], ["Pd", "9d", 0.5, 0, 0.5], ["Se", "6c", 0, 0, 0.2432], ["Se", "18h", 0.1552, 0.8448, 0.0853]], "relaxed_in": "r²SCAN", "starting_structure": "a calculated one from the Alexandria database"}, "ground_state": {"method": "r²SCAN", "program": "our DFT code", "energy_above_hull_meV_per_atom": 24, "magnetic_order": "none"}, "run_times": {"this_property": ["Our DFT code, r²SCAN single point with Bader charges (14 atoms, 7×7×7 k-mesh): 46 s on 4 vCPUs (AMD EPYC)."]}}